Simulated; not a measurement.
{"formula": "La3YZr4O14", "space_group": "R-3m", "property": "Seebeck coefficient against doping and temperature", "of": {"carriers": "electrons"}, "method": {"name": "Boltzmann equation at a constant relaxation time, on HSE06's bands with spin–orbit coupling, as our own script fitted them to its levels and r²SCAN's", "program": "The DFT code and BoltzTraP2 26.3.1", "known_error": "In our only tests with gaps over 1 eV in r²SCAN, on three oxides and TiCoSb, whose gaps reach 2.2 eV, it fell short of all 14 measured coefficients, typically by a third."}, "notes": ["BoltzTraP2 interpolated the bands from 80 k-points that symmetry leaves distinct, and misses further points near the edges by about 3 meV.", "Each mass is that of one parabolic band with as many electrons and the same conductivity or Seebeck coefficient.", "The values without an axis are for grains of all orientations side by side.", "While one sign of carrier conducts, the coefficient depends on how the relaxation time changes with energy, and not on its length. The second set of values has scattering in proportion to the density of states, which in doped crystals missed measurements by more, nearly always falling short, and sometimes had the wrong sign.", "The highest power factor is sought among the dopings of 10¹⁷ to 10²¹ per cm³ that give the coefficient the carriers' own sign, and leave the Fermi level within 0.5 eV of the gap.", "Doping only moves the Fermi level in the static crystal's bands, which is crude at 10²¹ per cm³. Phonon drag and polarons are left out, and whether the crystal can be so doped or so heated isn't calculated.", "The remaining notes are on the crystal's structure and ground state.", "The gap in r²SCAN is typically 20 to 30% too narrow, by our tests."], "structure": {"cell": {"a": 7.594, "c": 18.588}, "sites": [["La", "9d", 0.5, 0, 0.5], ["Y", "3a", 0, 0, 0], ["Zr", "3b", 0, 0, 0.5], ["Zr", "9e", 0.5, 0, 0], ["O", "6c", 0, 0, 0.119], ["O", "18h", 0.1389, 0.8611, 0.4445], ["O", "18h", 0.1402, 0.8598, 0.6933]], "relaxed_in": "r²SCAN", "starting_structure": "a guess, made by putting other elements into another crystal's structure, and relaxing or resizing it with learned potentials"}, "values": {"net_doping_per_cm3": [1e+18, 1e+19, 1e+20, 1e+21], "seebeck_coefficient_microvolt_per_K": {"300 K": [-464, -270, -105, -23], "600 K": [-558, -361, -177, -43], "900 K": [-613, -416, -224, -64]}, "seebeck_coefficient_with_scattering_by_density_of_states_microvolt_per_K": {"300 K": [-409, -217, -63, 15], "600 K": [-497, -301, -119, 16], "900 K": [-550, -352, -161, 1]}, "seebeck_coefficient_by_axis_microvolt_per_K": {"a": {"300 K": [-465, -270, -106, -25], "600 K": [-559, -362, -178, -45], "900 K": [-615, -417, -226, -66]}, "c": {"300 K": [-464, -269, -104, -20], "600 K": [-556, -359, -174, -38], "900 K": [-610, -413, -221, -61]}}, "conductivity_over_relaxation_time_1e18_per_ohm_m_s": {"300 K": [0.033, 0.32, 3.0, 17], "600 K": [0.029, 0.28, 2.6, 16], "900 K": [0.023, 0.23, 2.2, 13]}, "conductivity_over_relaxation_time_by_axis_1e18_per_ohm_m_s": {"a": {"300 K": [0.034, 0.34, 3.1, 19], "600 K": [0.03, 0.3, 2.8, 17], "900 K": [0.025, 0.25, 2.3, 14]}, "c": {"300 K": [0.029, 0.29, 2.6, 15], "600 K": [0.025, 0.25, 2.3, 13], "900 K": [0.021, 0.2, 1.9, 11]}}, "fermi_level_above_the_conduction_band_bottom_eV": {"300 K": [-0.08, -0.01, 0.08, 0.33], "600 K": [-0.21, -0.09, 0.05, 0.31], "900 K": [-0.37, -0.19, 0.0, 0.27]}, "conductivity_mass_in_electron_masses": {"300 K": [0.86, 0.87, 0.95, 1.6], "600 K": [0.99, 0.99, 1.1, 1.8], "900 K": [1.2, 1.2, 1.3, 2.2]}, "seebeck_mass_in_electron_masses": {"300 K": [0.8, 0.8, 0.82, 0.77], "600 K": [0.83, 0.83, 0.84, 0.72], "900 K": [0.84, 0.85, 0.85, 0.73]}, "highest_power_factor_over_relaxation_time_1e10_W_per_m_K2_s": {"300 K": 3.4, "600 K": 8.4, "900 K": 12}, "doping_at_that_power_factor_per_cm3": {"300 K": 6e+19, "600 K": 1e+20, "900 K": 2e+20}, "seebeck_coefficient_at_that_power_factor_microvolt_per_K": {"300 K": -137, "600 K": -150, "900 K": -169}, "gap_of_these_bands_eV": 5.27}, "ground_state": {"method": "r²SCAN", "program": "dft", "energy_above_hull_meV_per_atom": 16, "magnetic_order": "none"}, "notes_on_the_results": {"notes": ["The bands are r²SCAN's, corrected by a fit to HSE06's own levels at 34 k-points. Near the edges the fit misses a point that is left out of it by about 4 meV, on average.", "The bands have a gap of 5.27 eV, against a gap of 4.23 eV in r²SCAN with spin–orbit coupling. HSE06 places f bands only roughly, so these results would be unreliable if the narrow f bands of La lay near a band edge, which this calculation doesn't tell.", "Within 0.3 eV of their bottom, the conduction bands have minima at Γ (one valley)."]}, "run_times": {"this_property": ["r²SCAN+SOC single point with band energies, 6 runs (22 atoms, 3×3×3 k-mesh): from 8 s (bands at 3 k-points) to 54 s (bands at 76 k-points) on 16 vCPUs (AMD EPYC), summing to 1.9 min.", "Gaussian-process model of a hybrid's correction to the bands, 3 runs: 1 to 2 s each on 4 vCPUs (AMD EPYC), summing to 4 s.", "HSE06+SOC single point with band energies, 3 runs (22 atoms, 16 k-points, light settings): from 99 s (bands at 9 k-points) to 1.9 min (bands at 12 k-points) on 32 vCPUs (AMD EPYC), summing to 5.5 min.", "BoltzTraP2, band interpolation and Boltzmann transport (22 atoms, 24 bands, 80 irreducible k-points): 5 s on 4 vCPUs (AMD EPYC).", "BoltzTraP2, band interpolation and search for valleys (22 atoms, 24 bands, 80 irreducible k-points): 2 s on 4 vCPUs (AMD EPYC).", "Together these used 3.4 vCPU-hours."]}}